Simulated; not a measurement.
{"formula": "Li2BaPH", "space_group": "Cmcm", "property": "orbital make-up of the electronic states", "method": {"name": "r²SCAN, with Löwdin's projections of the states", "program": "our DFT code", "known_error": "In our tests on 61 crystals, our DFT code and VASP agreed within 0.05 eV on a centre and 1 point on a share nine times in ten, but another choice of orbitals often changes a share by 10 to 60% of itself, and typically moves a centre by 0.1 eV, or by 0.3 for an early metal's d and 0.7 for a metal's p."}, "notes": ["Our DFT code projects the states on free atoms' orbitals, made orthogonal by Löwdin's method, and our own script averages over energy, so counts and shares are approximate.", "A shell's centre is the mean energy of the middle 80% of its filled states, over all its element's atoms, and its marks are the means around their 10% and 90% points. Its count includes its share of the bonds, so a formally empty shell has one too.", "Energies are from the valence-band top, and states are counted down to −12 eV, or −17 for Ba 5p and P 3p. A shell may have gaps between its marks, so its centre is a mean and needn't be a level. Weight in a distant band can pull a mark far out, and the centre too.", "The shares of the highest filled and the lowest empty state are means over any states that are degenerate with them. Those within 0.3 eV can differ, since a flatter band nearby can outweigh that state.", "The rest of the states lies in shells that aren't named, such as most elements' outer s, or in no orbital, as between the atoms. Most metals' empty p shells aren't projected on, so their neighbours' counts and shares take in part of that weight.", "The empty d shell of Ba is projected on for the shares, and not for the counts.", "The d shell of Ba is wide enough to take in part of the neighbours' states, so its weight in the filled states can be too high.", "These states are calculated without spin–orbit coupling, which would split Ba 5p.", "The remaining notes are on the crystal's structure and ground state.", "The gap in r²SCAN is typically 20 to 30% too narrow, by our tests."], "structure": {"cell": {"a": 4.284, "b": 11.548, "c": 7.193}, "sites": [["Li", "8f", 0, 0.1716, 0.0644], ["Ba", "4c", 0, 0.4346, 0.25], ["P", "4c", 0, 0.7141, 0.25], ["H", "4a", 0, 0, 0]], "relaxed_in": "r²SCAN", "starting_structure": "a calculated one from the Alexandria database"}, "values": {"filled_shells": {"Ba 5p": {"electrons_per_atom": 6.0, "centre_eV": -13.37, "lower_mark_eV": -13.7, "upper_mark_eV": -12.8}, "P 3p": {"electrons_per_atom": 5.0, "centre_eV": -1.35, "lower_mark_eV": -2.3, "upper_mark_eV": -0.7}, "H 1s": {"electrons_per_atom": 1.6, "centre_eV": -3.4, "lower_mark_eV": -3.8, "upper_mark_eV": -2.0}}, "shares_within_0.3_eV_of_the_valence_band_top_percent": {"P 3p": 89, "Ba 5d": 6, "H 1s": 1, "the rest": 4}, "shares_within_0.3_eV_of_the_conduction_band_bottom_percent": {"Ba 5d": 82, "P 3p": 3, "H 1s": 1, "the rest": 15}, "shares_of_the_highest_filled_state_percent": {"P 3p": 93, "H 1s": 2, "Ba 5d": 2, "the rest": 3}, "shares_of_the_lowest_empty_state_percent": {"Ba 5d": 88, "P 3p": 1, "the rest": 11}}, "ground_state": {"method": "r²SCAN", "program": "our DFT code", "energy_above_hull_meV_per_atom": 0, "magnetic_order": "none"}, "notes_on_the_results": {"notes": ["The highest energy at which Ba 5p holds most of the states is −13.05 eV, and the next band begins 3.75 eV above that."]}, "run_times": {"this_property": ["Our DFT code, r²SCAN single point with density of states, 2 runs (10 atoms, 144 k-points, 1,568-point k-mesh for the density of states): 23 s each on 16 vCPUs (Intel Xeon).", "Of these, the runs added for the analysis of the shells (methods run: r²SCAN) used 6.1 vCPU-minutes.", "Of these, the runs added for the analysis of the band edges (methods run: r²SCAN) used 6.1 vCPU-minutes.", "A calculation may also rest on runs that weren't added for it."]}}